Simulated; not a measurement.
{"formula": "Na2CoCl4", "space_group": "Pnma", "property": "electronic permittivity and Born charges", "method": {"name": "HSE06 perturbation theory, with the ions held, on the structure from r²SCAN+U (U = 2.3 eV on Co), in its magnetic order", "program": "dft", "known_error": "In our tests of HSE06 on 15 magnetic insulators, beside four in which it gave no value or didn't finish, the electronic permittivity was typically 6% from the measured one, and no crystal's mean error was much over 10%, except in two compounds of Eu, whose values were 20 and 51% too high."}, "notes": ["The indices and the reflectance, at normal incidence, hold well below the gap and above the vibrations, and the polarisability is by Clausius and Mossotti's relation. A single permittivity is a mean over directions, and the single index and the reflectance follow from the mean electronic permittivity. The principal indices are listed lowest first, and the birefringence is their spread.", "Tensors have x along a and y in the plane of a and b, and a Born tensor is that of the atom at its site's listed position, with a row for each direction of the field. An element's sites are numbered in the structure's order.", "The structure's stability wasn't tested in HSE06.", "The remaining notes are on the crystal's structure and ground state.", "In our tests on five chlorides and bromides, the gap in r²SCAN with a U was up to 1.5 eV too narrow.", "r²SCAN+U can choose the wrong magnetic order, or give one to a crystal that really has none."], "caution": "The crystal's structure or ground state is in some doubt; see the notes after the results.", "structure": {"cell": {"a": 13.681, "b": 8.031, "c": 6.403}, "sites": [["Na", "4a", 0, 0, 0], ["Na", "4c", 0.2308, 0.25, 0.4912], ["Co", "4c", 0.4089, 0.25, 0.9102], ["Cl", "4c", 0.0631, 0.25, 0.7321], ["Cl", "4c", 0.4089, 0.25, 0.2646], ["Cl", "8d", 0.1658, 0.5247, 0.2598]], "relaxed_in": "r²SCAN+U (U = 2.3 eV on Co)", "starting_structure": "a calculated one from the Materials Project"}, "values": {"electronic_permittivity": 2.47, "refractive_index": 1.57, "principal_refractive_indices": [1.559, 1.565, 1.593], "birefringence": 0.034, "reflectance_below_the_gap": 0.05, "electronic_polarisability_Å3_per_formula_unit": 13.8, "electronic_permittivity_tensor": [[2.43, 0, 0], [0, 2.45, 0], [0, 0, 2.54]], "born_charges_e": [{"site": "Na1", "mean": 1.09, "tensor": [[0.94, -0.19, 0.06], [-0.15, 1.11, -0.11], [-0.02, 0.03, 1.23]]}, {"site": "Na2", "mean": 1.17, "tensor": [[1.28, 0, 0.05], [0, 1.14, 0], [-0.03, 0, 1.08]]}, {"site": "Co", "mean": 1.71, "tensor": [[1.56, 0, 0.01], [0, 1.66, 0], [0.02, 0, 1.9]]}, {"site": "Cl1", "mean": -0.97, "tensor": [[-1.27, 0, -0.11], [0, -0.75, 0], [-0.09, 0, -0.88]]}, {"site": "Cl2", "mean": -1.01, "tensor": [[-0.72, 0, 0], [0, -0.74, 0], [0, 0, -1.56]]}, {"site": "Cl3", "mean": -0.99, "tensor": [[-0.89, 0.21, 0.08], [0.25, -1.21, -0.11], [0.08, -0.08, -0.89]]}]}, "measured": ["Measured: refractive index 1.58 (at 589 nm, greatest principal value).", "Measured: refractive index 1.55 (at 589 nm, least principal value)."], "ground_state": {"method": "r²SCAN+U", "program": "dft", "energy_above_hull_meV_per_atom": 6, "magnetic_order": "antiferromagnetic", "kind_of_order_is_decided_in_this_method": false}, "notes_on_the_results": {"notes": ["The remaining notes are on the crystal's structure and ground state.", "The magnetic order is undecided, since the lowest states are too close to rank with confidence.", "The gap depends on the order: in r²SCAN+U and on the same k-points, another state, with a net moment of 3.0 μB per formula unit, has a gap that is 0.11 eV narrower."]}, "run_times": {"this_property": ["HSE06 single point (28 atoms, 4 k-points, spin-polarised): 5.6 min on 16 vCPUs (AMD EPYC).", "HSE06 DFPT permittivity and Born charges with their ground state (28 atoms, 4 k-points, spin-polarised): 24 min on 32 vCPUs (AMD EPYC).", "Together these used 14 vCPU-hours."]}}